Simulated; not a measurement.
{"material": "amorphous W₅₇Ti₃₅Zn₈", "nominal_atomic_percent": {"Ti": 35.0, "W": 57.0, "Zn": 8.0}, "how_its_cells_were_made": "The learned potential PET-MAD-S 1.6 cooled 6 melts of about 100 atoms (starting temperature 2600 to 3100 K) at 21 to 200 K/ps, with its pressure corrected to DFT's, to 45% of their starting temperature, and then to 300 K in a few ps. VASP, in r²SCAN at one k-point, without spin, then relaxed each glass's atoms and volume at 0 K. So fast a quench leaves more disorder than a real glass has, and the composition may really crystallise or unmix.", "cell": "Number 3 of 5. One cell's values scatter about the glass's.", "atoms_in_the_cell": {"Ti": 35, "W": 57, "Zn": 8}, "structure": {"method": "A learned potential's quench, relaxed in r²SCAN by VASP.", "cubic_cell_side_angstrom": 11.798, "positions_angstrom": {"Ti": [[8.87, 2.32, 2.96], [4.21, 5.85, 3.16], [4.43, 8.93, 10.3], [3.46, 1.58, 1.25], [11.68, 2.95, 3.81], [8.46, 7.12, 3.19], [7.28, 0.42, 7.1], [7.59, 9.67, 6.29], [1.44, 5.65, 8.0], [4.41, 10.7, 7.74], [9.82, 1.94, 7.96], [9.89, 4.95, 4.62], [6.0, 3.5, 2.32], [10.29, 4.21, 0.17], [11.04, 7.5, 4.02], [11.62, 7.49, 1.07], [0.03, 10.2, 2.08], [0.61, 10.17, 4.64], [2.65, 0.94, 8.19], [6.14, 5.68, 7.34], [6.75, 10.11, 9.22], [2.99, 10.55, 3.03], [3.56, 6.24, 6.14], [9.13, 8.72, 10.59], [5.63, 4.28, 9.82], [6.97, 9.65, 2.9], [9.11, 11.54, 1.96], [10.75, 6.4, 7.07], [5.38, 11.03, 4.83], [8.74, 4.66, 7.17], [1.89, 7.68, 3.32], [8.84, 6.69, 0.53], [5.87, 1.93, 11.58], [4.47, 6.6, 0.07], [6.5, 7.08, 10.0]], "W": [[6.61, 2.02, 4.69], [4.52, 8.39, 2.5], [1.48, 0.99, 3.26], [4.09, 11.77, 10.59], [6.48, 0.72, 2.32], [0.91, 2.71, 8.56], [4.12, 1.56, 3.78], [4.78, 4.06, 5.18], [1.19, 3.28, 0.98], [9.99, 11.44, 6.39], [4.67, 1.49, 6.47], [5.53, 8.23, 7.45], [2.46, 8.78, 0.86], [10.48, 8.94, 6.42], [11.61, 5.24, 2.46], [7.27, 4.57, 0.01], [3.53, 9.03, 5.38], [7.22, 4.68, 4.66], [1.95, 7.36, 10.5], [9.22, 2.27, 5.5], [0.96, 5.38, 4.89], [6.38, 6.32, 1.91], [3.41, 2.75, 10.38], [0.0, 8.58, 8.74], [8.72, 5.73, 9.75], [11.38, 1.33, 1.28], [1.14, 7.75, 6.06], [4.88, 10.81, 1.16], [11.2, 6.6, 10.28], [5.5, 1.47, 8.98], [11.38, 3.78, 6.49], [2.08, 10.34, 9.76], [1.4, 1.19, 10.75], [7.23, 11.06, 0.08], [4.03, 6.24, 9.05], [9.31, 9.14, 1.36], [3.82, 3.76, 7.87], [8.08, 11.69, 4.44], [6.71, 3.08, 7.21], [11.68, 11.78, 8.91], [10.68, 1.99, 10.5], [2.24, 2.93, 5.8], [0.33, 1.12, 6.19], [8.37, 7.18, 5.65], [10.8, 4.29, 9.09], [5.8, 7.28, 4.87], [2.79, 11.74, 5.51], [8.47, 1.82, 0.42], [9.57, 9.62, 4.03], [1.36, 10.35, 7.14], [1.52, 4.68, 10.55], [0.03, 9.56, 11.23], [2.83, 8.28, 8.05], [8.19, 3.18, 9.79], [2.59, 3.75, 3.19], [8.45, 7.82, 8.15], [9.43, 10.4, 8.66]], "Zn": [[2.08, 5.96, 1.19], [10.72, 0.43, 3.9], [1.96, 11.28, 0.71], [8.06, 0.63, 9.78], [9.92, 11.33, 11.28], [3.95, 4.14, 0.73], [6.54, 8.56, 0.39], [8.64, 4.71, 2.26]]}}, "density": {"method": "The volume that VASP's r²SCAN gave after the learned potential's quench.", "known_error": "Against 31 measured amorphous metals it was 3% high on average, and its root-mean-square error in a change was 9%.", "g_per_cm3": 12.8}, "resistivity": {"method": "Calculated by the Kubo–Greenwood formula, in r²SCAN without spin, by our plane-wave PAW DFT code, at 500 eV on a shifted 3×3×3 mesh. The formula's delta function is broadened to a half-width of 0.1 eV at 1/e of its height. The conductivity is averaged over the axes. The structure is VASP's relaxed one, with no thermal motion, so the temperature enters only by the Fermi function. Spin–orbit coupling, localisation beyond the cell, and a real sample's impurities, voids and surfaces are left out.", "known_error": "It narrowly missed our bar on 93 measured amorphous metals with under 40% of Mn, Fe and Co. It was about 10% low on average, and the root-mean-square error of the logarithm was 26% (32% among films), against 53% for one constant. By a split made afterwards, the 71 that are based on transition metals give 21% against 28%, with 83% of clearly different pairs in the right order, where our bar is 85%. All ten that measure over 300 µΩ cm came out at 0.4 to 0.7 of that. Only one of the 93 held nitrogen, and none was a boride or phosphide of an early transition metal.", "at_300_k_microohm_cm": 151.0, "at_other_broadenings_microohm_cm": {"0.05 eV": 156.0, "0.2 eV": 155.0, "0.4 eV": 151.0}, "notes_on_the_results": {"cautions": ["Among the checked alloys that were calculated at 100 to 200 µΩ cm, one constant did as well as this method (22%), so a small difference from another such alloy may not be real."]}}, "density_of_states": {"method": "Our sums over the same levels, in r²SCAN without spin, by our plane-wave PAW DFT code, each broadened by exp(−x²/s²) with s = 0.15 eV, and counting both spins.", "known_error": "It wasn't checked against measurements. A measured Sommerfeld coefficient is larger than the bare one, by the electrons' coupling to vibrations and spins.", "at_the_fermi_level_per_ev_and_atom": 0.84}, "run_times": ["r²SCAN ground state and Kubo–Greenwood sums in our DFT code (100 atoms): 350 s on 16 vCPUs (AMD EPYC)."]}